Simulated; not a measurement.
{"formula": "CuAlSeS", "space_group": "I2_12_12_1", "property": "point defect", "of": {"defect": "N on Se's site"}, "method": {"name": "r²SCAN supercell at one k-point, searched from several starting structures in PBEsol, corrected for its size, and set against HSE06's band edges", "program": "VASP 6.6.1, with our DFT code for the band edges and the permittivity, and pydefect 0.10.1 for the correction", "known_error": "Twenty-four acceptors' levels were 0.26 eV from measured ones on average, and mostly too deep, and localised holes were up to 0.8 eV too deep; formation energies were 0.5 eV off for Schottky and Frenkel pairs, nearly all in halides, and a like calculation of neutral oxygen vacancies was 0.8 eV off."}, "notes": ["Charges from +1 to −1 were calculated, in a supercell of 48 atoms whose images lie 10.2 Å apart. There, at one mean-value k-point, away from Γ, VASP relaxed eight defect structures with PBEsol, and then, with r²SCAN, the best at each charge that the defect held. A relaxation stops, often at its first step in the second functional, once it is predicted to gain under 4 meV more in the first or 8 meV in the second, and that gain is counted. One that runs out of steps may have up to 50 meV left. The size correction (after Kumagai and Oba) uses a static permittivity of 8.3 to 8.6 by axis.", "N₂ is taken as no richer than at 1000 K and 1 bar, and all else is at 0 K.", "The remaining notes are on the crystal's structure and ground state.", "r²SCAN puts Cu's and Ag's filled d levels too high, so such a compound's gap is typically 0.6 to 1.1 eV too narrow, and can close."], "caution": "Some of these results are doubtful; see the notes after them.", "structure": {"cell": {"a": 5.447, "b": 5.436, "c": 10.765}, "sites": [["Cu", "4c", 0, 0.25, 0.1395], ["Al", "4c", 0, 0.25, 0.6297], ["Se", "4b", 0.25, 0.4978, 0], ["S", "4a", 0.2614, 0, 0.25]], "relaxed_in": "r²SCAN", "starting_structure": "a calculated one from the Materials Project"}, "values": {"host_band_gap_eV": 2.62, "stable_charges": [0, -1], "further_charges_may_be_stable": true, "transition_levels": [{"charges": "0/-1", "above_valence_band_eV": 0.59, "below_conduction_band_eV": 2.03, "kind": "hole localised at the defect"}], "formation_energy_with_fermi_level_at_valence_band_top_eV": {"0": 2.22, "-1": 2.81}, "formation_energy_with_fermi_level_in_mid_gap_eV": 1.5, "growth_for_these_energies": {"favours_the_defect": "most", "chemical_potentials_from_elements_at_0_K_eV": {"N": -1.03, "Se": -0.35}, "in_equilibrium_with": ["the phases into which the crystal would decompose, in its place", "N₂ gas at 1000 K and 1 bar", "solid CuAlSe₂ from the Materials Project", "solid AlN from the Materials Project", "solid Cu₃Se₂ from the Materials Project"]}, "unpaired_electrons": {"0": 1, "-1": 0}, "capture_of_a_carrier": {"charge_before": 0, "captures": "electron", "zero_phonon_line_eV": 2.03, "relaxation_energy_eV": 0.15, "mean_phonon_energy_meV": null, "huang_rhys_factor": null, "classical_barrier_to_nonradiative_capture_eV": null, "emission_peak_if_radiative_eV": 1.88, "emission_width_at_300_K_eV": 0.21}}, "ground_state": {"method": "r²SCAN", "program": "our DFT code", "energy_above_hull_meV_per_atom": 9, "magnetic_order": "none"}, "notes_on_the_results": {"notes": ["Aligned by the mean electrostatic potential, HSE06's valence-band top lies 0.76 eV below r²SCAN's, and its conduction-band bottom 0.03 eV above r²SCAN's, whose gap is 1.83 eV with the supercell's settings. Unless it is said below, a deep level stays put while those edges move, so its depth changes by that edge's shift.", "At the level (0/−1) the hole is localised on a pair of Cu that were 3.09 Å apart. Its energy is taken from the orbital that it empties, in the distorted cell with that orbital filled, since r²SCAN would spread it out, and moves with the valence-band top from r²SCAN to HSE06. It isn't known whether the defect can turn positive, since no starting structure put a second hole into the first one's distortion.", "At a charge of −1, it has 2 Al at 1.82 Å and 2 Cu at 2.01 Å, where Se had 2 Al at 2.38 Å and 2 Cu at 2.43 Å, and lies 0.3 Å off the site. At a charge of 0 the defect has the localised hole. It is shared by two Cu, which close from 3.09 to 2.90 Å and hold 37% of its orbital each.", "These energies put the crystal 9 meV per atom above its competing phases of other formulas, which is within the functional's error, so it is taken as level with them, which narrows the chemical potentials' range or fixes them.", "At a charge of 0 the defect can capture an electron from the conduction-band bottom, which frees 2.03 eV. The atoms then move, by 2.1 amu^½ Å in mass-weighted distance, and give 0.15 eV to phonons, so the emission peaks at 1.88 eV. Of that relaxation, 0.07 eV is the correction for the cell's size, mostly for the ions' polarisation beyond it. The motion and its forces are only those within the cell. They relax too little within the cell for the phonons' energy to be told from noise, but by a classical estimate the band is 0.21 eV wide at half its height at 300 K. As it came, that energy is 51 meV, for a Huang–Rhys factor of 3.0, which is only for information. The two states' parabolas cross 5.8 eV up, which is the classical barrier to capture without light. Any error in HSE06's gap passes into these energies. With so little relaxation the barrier can't be told from noise either. In our tests in GaN, this method's emission peaks were 0.15 to 0.9 eV too low.", "Only the nearest neighbours are listed, so longer bonds may be left out. HSE06 often makes so wide a gap too narrow, by a few tenths of an eV or, in the widest, by over 2 eV, so levels may lie further from one edge or both than is given, and one just inside the true gap may be missed. The edges' error also passes into the formation energies of charged states, and of those with a shallow or localised carrier."]}, "run_times": {"this_property": ["Our DFT code, r²SCAN single point (8 atoms, 72 k-points): 6 s on 4 vCPUs (AMD EPYC 9R45).", "Our DFT code, HSE06 single point with band energies (8 atoms, 75 k-points, bands at 3 k-points): 55 s on 16 vCPUs (AMD EPYC).", "Our DFT code, r²SCAN single point with band energies (8 atoms, 128 k-points, bands at 4 k-points): 11 s on 4 vCPUs (AMD EPYC).", "Our DFT code, r²SCAN DFPT Γ-point phonons, permittivity and Born charges with their ground state (8 atoms, 96 k-points, further k-points of its own for the field's response): 32 s on 16 vCPUs (AMD EPYC).", "pydefect, finite-size charge corrections, 11 runs: 2 to 3 s each on 4 vCPUs (AMD EPYC), summing to 23 s.", "Its runs, timed or not, include those on the perfect crystal, and any on an element, but not those behind its hull of competing phases."]}}